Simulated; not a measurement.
{"formula": "BaPd2As2", "space_group": "P2_1/m", "property": "optical response and colour of a metal", "method": {"name": "r²SCAN", "program": "dft", "known_error": "In our tests on 21 metals, its reflectance near 633 nm missed the measured one by 4 percentage points in the median, but by 19 to 28 in copper, TiN and AuAl₂, and in an earlier test by 38 in VN."}, "notes": ["The spectrum is that of independent particles, without local fields or spin–orbit coupling. The free electrons' damping isn't calculated, but taken as 0.1 eV. The transitions between bands are smeared by 0.1 eV, and their lifetimes, which would smooth peaks and dips, are left out.", "A reflectance is a flat surface's at normal incidence, and the colour is that of its mirror reflection in daylight. They and ε are means over polarisations. The film is free-standing and has that mean ε, and the sunlight is AM1.5G. The sphere is far smaller than the wavelength, and a value for a range is a mean over photon energy. The dip is the lowest clear local minimum from 390 to 750 nm, and its place is only rough.", "The lowest plasmon is taken as the first energy at which ε₁ rises through zero with an ε₂ under 2, or under 5 if that zero is sharp. The strongest peak of energy loss can lie far higher. Over 8 eV ε₁ often grazes zero, so the plasmon can be many eV wide, and another zero could have counted. Its energy hasn't been tested against measurement."], "caution": "The crystal's structure or ground state is in some doubt; see the notes after the results.", "structure": {"cell": {"a": 4.58, "b": 4.555, "c": 10.155, "beta": 90.2}, "sites": [["Ba", "2e", 0.2486, 0.25, 0.2485], ["Pd", "2e", 0.2522, 0.25, 0.886], ["Pd", "2e", 0.721, 0.25, 0.4988], ["As", "2e", 0.2382, 0.25, 0.6236], ["As", "2e", 0.7525, 0.25, 0.9992]], "relaxed_in": "r²SCAN", "starting_structure": "a calculated one from the Alexandria database"}, "values": {"unscreened_plasma_energy_of_free_electrons_eV": 4.05, "least_unscreened_plasma_energy_over_polarisations_eV": 1.52, "polarisation_of_plasmon_and_onset": "in the direction in which the crystal conducts best", "lowest_plasmon_eV": 12.59, "interband_onset_eV": null, "reflectance_percent": {"450 nm": 23, "550 nm": 47, "633 nm": 55, "650 nm": 57}, "permittivity_at_633_nm": {"ε1": -4.9, "ε2": 7.8}, "dip_in_reflectance": {"wavelength_nm": 450, "reflectance_percent": 23}, "interband_ε2": {"0.5 eV": 51, "0.75 eV": 37, "1 eV": 30, "1.25 eV": 23, "1.5 eV": 13, "2 eV": 7.4, "3 eV": 5.6, "5 eV": 7.3}, "plasmonic_quality_−ε1/ε2_at_633_nm": 0.63, "colour_CIELAB": {"L*": 73, "a*": 4, "b*": 29, "C*": 29}, "sunlight_absorbed_by_an_opaque_piece_percent": 42, "daylight_through_a_10_nm_film_percent": 55, "width_of_hyperbolic_range_eV": 0.0, "absorption_of_a_small_sphere_in_water_um2_per_um3": {"400 to 700 nm": 29, "700 to 1350 nm": 6.8}, "mean_interband_ε2_from_800_to_2500_nm": 29}, "ground_state": {"method": "r²SCAN", "program": "dft", "energy_above_hull_meV_per_atom": 16, "magnetic_order": "none"}, "notes_on_the_results": {"notes": ["The free electrons' plasma energy is 4.05 eV (4.9 along b, 4.8 along a and 1.5 along c). The plasmon is given for light polarised in the direction in which the crystal conducts best. That polarisation's ε₁ first rises through zero at 2.44 eV, but with an ε₂ of 5.0 that is too damped to count as a plasmon. The lowest zero that is sharp, or has little loss, is the plasmon at 12.59 eV.", "Up to 8 eV, the mean ε₂ of the transitions between bands has local peaks of 8.2 at 3.5 eV and 6.5 at 7.4 eV. For light polarised in the direction in which the crystal conducts best, the ε₂ of the transitions between bands is already over 1 at 0.3 eV, the lowest energy that is looked at, so no onset is given. A clear window, in which it stays under 1 just above the plasmon, is looked for only where the plasmon lies under 5 eV.", "At 633 nm, depending on the polarisation, the reflectance runs from 54 to 57%, a contrast of 3 points.", "Between 0.5 and 5 eV, a small sphere of it in water absorbs with its most prominent peak at 2.33 eV, where its cross-section for each volume is 48 μm² per μm³ and ε is −2.3 + 4.0i for the polarisation that absorbs most. The sphere's plasmon needs ε₁ near −3.5 and a small ε₂.", "From 0.3 eV, the lowest energy that is looked at, to 0.79 eV, ε₁ is negative for one polarisation and positive for another, and that is the widest of several such stretches. But to count as hyperbolic it has to be larger in size than ε₂ in both, and no such range is 0.05 eV wide. Within that stretch it comes nearest at 0.30 eV, where ε is −249 + 167i along a and 35 + 108i along c.", "The remaining notes are on the crystal's structure and ground state.", "The crystal lies 16 meV per atom above another structure of this formula, one from the Materials Project in space group I4/mmm."]}, "run_times": {"this_property": ["r²SCAN single point with independent-particle optics (10 atoms, 294 k-points, 147-point k-mesh for the optics, 169 bands, k·p interpolation between the k-points): 62 s on 16 vCPUs (Intel Xeon)."]}}